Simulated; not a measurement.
{"formula": "La4SbTe7", "space_group": "P-4m2", "property": "relaxed structure and formation energy", "method": {"name": "r²SCAN+rVV10", "program": "dft"}, "notes": ["A learned potential took the relaxation's first steps, and DFT finished it. No distortion of lower symmetry was looked for, except any that an order of spins or orbitals brings, so the crystal may be unstable against one.", "The values with spin–orbit coupling rest on a further run, with no atom moved. All the others leave it out.", "The hull is built from a list of measured and predicted phases of these elements, in the same method. Most of those were relaxed by a learned potential and then loosely by DFT, which in a few left the potential's cell as it was.", "The states at the Fermi level are averaged over about 0.1 eV.", "A label such as La1 counts that element's sites, in the structure's order.", "The formation energy is relative to double hcp La, rhombohedral Sb and trigonal Te.", "Our list of phases has no other structure of this formula, so none was compared.", "The relaxed crystal is itself among the listed phases, one from the Materials Project."], "values": {"formation_energy_eV_per_atom": -1.608, "energy_above_hull_meV_per_atom": 1, "cohesive_energy_eV_per_atom": 4.71, "band_gap_eV": 0.0, "states_at_fermi_level_per_eV_per_atom": 0.16, "unenhanced_sommerfeld_coefficient_mJ_per_K2_per_mol_of_atoms": 0.38, "density_g_per_cm3": 6.88, "volume_Å3_per_atom": 31.61, "magnetic_order": "none", "formation_energy_with_spin_orbit_eV_per_atom": -1.606, "band_gap_with_spin_orbit_eV": 0.0, "states_at_fermi_level_with_spin_orbit_per_eV_per_atom": 0.16, "dimensions_of_bonding": 3, "is_polar": false, "nearest_neighbours_Å": {"Sb–Te": 3.18, "Te–Te": 3.18, "La–Te": 3.3}, "neighbours": {"La1": "7 Te (4 at 3.30, 1 at 3.34 and 2 at 3.44 Å) and 2 Sb at 3.44 Å", "La2": "9 Te (4 at 3.30, 1 at 3.33 and 4 at 3.40 Å)", "Sb": "4 Te at 3.18 Å and 4 La at 3.44 Å", "Te1": "4 Sb at 3.18 Å and 4 La at 3.44 Å", "Te2 and Te3": "4 Te at 3.18 Å and 4 La at 3.40 Å", "Te4 and Te5": "5 La at 3.30 to 3.34 Å"}, "lowest_mixture_of_other_formulas": [{"formula": "La6Te11", "space_group": "C222", "share_of_atoms": 0.708, "formation_energy_eV_per_atom": -1.717, "structure_is_from": "our own calculations"}, {"formula": "La2Te3", "space_group": "Pnma", "share_of_atoms": 0.208, "formation_energy_eV_per_atom": -1.885, "structure_is_by_analogy": true}, {"formula": "Sb", "share_of_atoms": 0.083}], "energy_above_that_mixture_meV_per_atom": 1}, "structure": {"cell": {"a": 4.504, "c": 18.696}, "sites": [["La", "2g", 0, 0.5, 0.1388], ["La", "2g", 0, 0.5, 0.6362], ["Sb", "1a", 0, 0, 0], ["Te", "1b", 0.5, 0.5, 0], ["Te", "1c", 0.5, 0.5, 0.5], ["Te", "1d", 0, 0, 0.5], ["Te", "2g", 0, 0.5, 0.3176], ["Te", "2g", 0, 0.5, 0.8142]], "relaxed_in": "r²SCAN+rVV10", "before_relaxation": {"source": "a calculated one from the Materials Project", "space_group": "P-4m2", "cell": {"a": 4.525, "c": 18.816}, "sites": [["La", "2g", 0, 0.5, 0.1384], ["La", "2g", 0, 0.5, 0.6368], ["Sb", "1a", 0, 0, 0], ["Te", "1b", 0.5, 0.5, 0], ["Te", "1c", 0.5, 0.5, 0.5], ["Te", "1d", 0, 0, 0.5], ["Te", "2g", 0, 0.5, 0.3172], ["Te", "2g", 0, 0.5, 0.8151]]}}, "notes_on_the_results": {"notes": ["Through its 7 Te, La1 shares faces with 2 La, edges with 6 La and 2 Sb, and corners with 8 La and 4 Sb. Through its 9 Te, La2 shares faces with 4 La, edges with 8 La, and corners with 4 La. Through its 4 Te, Sb shares edges with 4 La and 4 Sb, and corners with 8 La and 4 Sb (Sb–Te–Sb 180°).", "No lower state came from starting with parallel or opposed spins."], "on_the_method": {"known_error": "On compounds with a large volume per atom in our tests, it missed measured formation enthalpies by 0.06 eV per atom and volumes by 1.7% on average. Its competing phases and elements may have used any of our builds. Put on one zero, their energies agreed within 0.13 meV per atom in nine of ten, but about one magnetic run in fifty ended in another state."}}, "run_times": {"relaxation_and_ground_state": ["r²SCAN+rVV10 single point, 10 runs: from 15 s (12 atoms, 98 k-points, light settings) to 2.3 min (24 atoms, 50 k-points, spin-polarised, light settings) on 4 vCPUs, summing to 6.5 min.", "r²SCAN+rVV10 single point (24 atoms, 64 k-points, spin-polarised, light settings): 23 s on 16 vCPUs (Intel Xeon 6975P-C).", "r²SCAN+rVV10 relaxation (12 atoms, 98 k-points, 6 steps): 53 s on 4 vCPUs (AMD EPYC).", "r²SCAN+rVV10 relaxation (12 atoms, 256 k-points, 6 steps): 23 s on 16 vCPUs (AMD EPYC).", "r²SCAN+rVV10 single point with band energies (12 atoms, 144 k-points, bands at 77 k-points): 69 s on 4 vCPUs (Intel Xeon 6975P-C).", "r²SCAN+rVV10 single point with density of states (12 atoms, 50 k-points, 400-point k-mesh for the density of states): 23 s on 4 vCPUs (Intel Xeon 6975P-C).", "r²SCAN+rVV10+SOC single point with density of states (12 atoms, 50 k-points, 400-point k-mesh for the density of states): 1.8 min on 4 vCPUs (Intel Xeon 6975P-C).", "Together these used 55 vCPU-minutes."]}}